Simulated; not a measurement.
{"formula": "Sr3Lu2O6", "space_group": "I4/mmm", "property": "Seebeck coefficient against doping and temperature", "of": {"carriers": "electrons"}, "method": {"name": "Boltzmann equation at a constant relaxation time, on HSE06's bands with spin–orbit coupling", "program": "The DFT code and BoltzTraP2 26.3.1", "known_error": "In our only tests with gaps over 1 eV in r²SCAN, on three oxides and TiCoSb, whose gaps reach 2.2 eV, it fell short of all 14 measured coefficients, typically by a third. Our tests had bands that were fitted to HSE06's levels at fewer k-points. Our checks add no k-points between the lines that a note describes, so a value can occasionally be off by several times what they show, above all where many bands cross near an edge, as in a supercell."}, "notes": ["Each mass is that of one parabolic band with as many electrons and the same conductivity or Seebeck coefficient.", "The values without an axis are for grains of all orientations side by side.", "While one sign of carrier conducts, the coefficient depends on how the relaxation time changes with energy, and not on its length. The second set of values has scattering in proportion to the density of states, which in doped crystals missed measurements by more, nearly always falling short, and sometimes had the wrong sign.", "Doping only moves the Fermi level in the static crystal's bands, which is crude at 10²¹ per cm³. Phonon drag and polarons are left out, and whether the crystal can be so doped or so heated isn't calculated.", "The remaining notes are on the crystal's structure and ground state.", "The gap in r²SCAN is typically 20 to 30% too narrow, by our tests."], "values": {"net_doping_per_cm3": [1e+18, 1e+19, 1e+20, 1e+21], "seebeck_coefficient_microvolt_per_K": {"300 K": [-377, -189, -57, -30], "600 K": [-471, -278, -119, -56], "900 K": [-542, -347, -178, -79]}, "seebeck_coefficient_with_scattering_by_density_of_states_microvolt_per_K": {"300 K": [-332, -149, -32, -22], "600 K": [-418, -224, -58, -24], "900 K": [-468, -272, -91, -25]}, "seebeck_coefficient_by_axis_microvolt_per_K": {"a": {"300 K": [-377, -189, -58, -32], "600 K": [-473, -279, -124, -61], "900 K": [-547, -352, -185, -85]}, "c": {"300 K": [-377, -189, -57, -21], "600 K": [-469, -274, -110, -41], "900 K": [-530, -334, -159, -58]}}, "conductivity_over_relaxation_time_1e18_per_ohm_m_s": {"300 K": [0.069, 0.68, 6.4, 37], "600 K": [0.066, 0.65, 6.0, 36], "900 K": [0.06, 0.59, 5.4, 36]}, "conductivity_over_relaxation_time_by_axis_1e18_per_ohm_m_s": {"a": {"300 K": [0.07, 0.7, 6.6, 43], "600 K": [0.067, 0.67, 6.2, 42], "900 K": [0.062, 0.62, 5.7, 42]}, "c": {"300 K": [0.066, 0.65, 6.2, 24], "600 K": [0.063, 0.62, 5.6, 24], "900 K": [0.055, 0.55, 4.8, 23]}}, "fermi_level_above_the_conduction_band_bottom_eV": {"300 K": [-0.05, 0.02, 0.18, 0.48], "600 K": [-0.15, -0.02, 0.16, 0.47], "900 K": [-0.28, -0.1, 0.12, 0.46]}, "conductivity_mass_in_electron_masses": {"300 K": [0.41, 0.41, 0.44, 0.77], "600 K": [0.43, 0.43, 0.47, 0.78], "900 K": [0.47, 0.48, 0.52, 0.79]}, "seebeck_mass_in_electron_masses": {"300 K": [0.4, 0.4, 0.42, 0.99], "600 K": [0.42, 0.42, 0.48, 0.96], "900 K": [0.49, 0.49, 0.57, 0.92]}, "highest_power_factor_over_relaxation_time_1e10_W_per_m_K2_s": {"300 K": 4.3, "600 K": 13, "900 K": 24}, "doping_at_that_power_factor_per_cm3": {"300 K": 5e+20, "600 K": 6e+20, "900 K": 6e+20}, "seebeck_coefficient_at_that_power_factor_microvolt_per_K": {"300 K": -43, "600 K": -74, "900 K": -102}, "with_a_coefficient_of_at_least_100_microvolt_per_K": {"highest_power_factor_over_relaxation_time_1e10_W_per_m_K2_s": {"300 K": 2.6, "600 K": 9.6}, "doping_at_that_power_factor_per_cm3": {"300 K": 2e+19, "600 K": 2e+20}, "seebeck_coefficient_at_that_power_factor_microvolt_per_K": {"300 K": -129, "600 K": -100}}, "gap_of_these_bands_eV": 4.23}, "structure": {"cell": {"a": 4.215, "c": 20.238}, "sites": [["Sr", "2a", 0, 0, 0], ["Sr", "4e", 0, 0, 0.1819], ["Lu", "4e", 0, 0, 0.3996], ["O", "4e", 0, 0, 0.2982], ["O", "8g", 0, 0.5, 0.0806]], "relaxed_in": "r²SCAN", "starting_structure": "a guess, made by putting other elements into a structure that a learned potential had relaxed, and scaling its cell"}, "ground_state": {"method": "r²SCAN", "program": "dft", "energy_above_hull_meV_per_atom": 125, "magnetic_order": "none"}, "notes_on_the_results": {"notes": ["HSE06's levels were calculated at every k-point. A rough fit to them, from r²SCAN's bands, served only to choose the first of those k-points.", "The bands have a gap of 4.23 eV, against a gap of 2.89 eV in r²SCAN with spin–orbit coupling.", "Within 0.3 eV of their bottom, the conduction bands have minima at Γ (one valley).", "The sums count the calculated bands' states within 1.2 eV of the band edges, with BoltzTraP2's limit on the Fermi function's argument (fd._FD_XMAX) set to 60. For the second set, our script finds the mean squared velocity at each energy in bins of 0.005 meV, on up to eight randomly shifted k-meshes.", "BoltzTraP2 interpolated the bands from 225 k-points that symmetry leaves distinct, and misses further points near the edges by about 1 meV. The crystal's lattice planes lie up to 10.1 Å apart, so each k-point near a band edge was put on a line of 12 across the zone, at right angles to those planes. As a check, the sums were repeated with lines of half as many, and with a Fourier series that is smoother from one line to the next, each time with other random shifts. That changes the given tables of Seebeck coefficients and conductivities by 2% or less, with a coefficient's size taken as at least 86 μV/K and at most 500.", "The highest power factor is sought among the dopings of 10¹⁷ to 10²¹ per cm³ that give the coefficient the carriers' own sign, and leave the Fermi level within 0.5 eV of the gap. At 300 and 600 K its coefficient is under 100 μV/K in size, so the carriers' own conduction of heat would leave a poor thermoelectric."]}, "run_times": {"this_property": ["r²SCAN+SOC single point with band energies, 4 runs (11 atoms, 64 k-points): from 10 s (bands at 19 k-points) to 17 s (bands at 66 k-points) on 16 vCPUs (AMD EPYC), summing to 51 s.", "r²SCAN+SOC single point with band energies, 2 runs (11 atoms, 64 k-points): 16 s (bands at 6 k-points) and 19 s (bands at 3 k-points) on 4 vCPUs (AMD EPYC).", "Gaussian-process model of a hybrid's correction to the bands, 5 runs: 1 to 2 s each on 4 vCPUs (AMD EPYC), summing to 9 s.", "HSE06+SOC single point with band energies, 4 runs (11 atoms, 25 k-points, light settings): from 52 s to 70 s (both of those: bands at 12 k-points) on 16 vCPUs (AMD EPYC), summing to 4.3 min.", "HSE06+SOC single point with band energies, 2 runs (11 atoms, 25 k-points, light settings): 7.6 min (bands at 123 k-points) and 28 min (bands at 133 k-points) on 16 vCPUs (Intel Xeon).", "BoltzTraP2, band interpolation and Boltzmann transport, 3 runs (11 atoms, 10 bands): from 21 s (149 irreducible k-points) to 31 s (225 irreducible k-points) on 4 vCPUs (AMD EPYC), summing to 77 s.", "BoltzTraP2, band interpolation and search for valleys (11 atoms, 10 bands, 90 irreducible k-points): 5 s on 4 vCPUs (AMD EPYC).", "Together these used 11 vCPU-hours."]}}